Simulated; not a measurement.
{"formula": "LaPd4ZnAl2", "space_group": "R-3m", "property": "plasma frequency and Fermi velocity", "method": {"name": "r²SCAN", "program": "The DFT code and BoltzTraP2 26.3.1", "known_error": "In our tests on 28 metals, its plasma frequencies missed the measured ones by 13% in the median and were mostly too high, most of all in the magnets Fe and FeSn, at 1.7 and 2.6 times the measured."}, "notes": ["BoltzTraP2 interpolated the bands from 438 irreducible k-points. The sums over the Fermi surface are at 300 K, without spin–orbit coupling. The plasma frequency is Drude's, unscreened. All electrons are taken to have one mean free path λ, which isn't calculated. Correlations that make electrons heavier are left out."], "structure": {"cell": {"a": 4.266, "c": 26.746}, "sites": [["La", "3a", 0, 0, 0], ["Pd", "6c", 0, 0, 0.1338], ["Pd", "6c", 0, 0, 0.4057], ["Zn", "3b", 0, 0, 0.5], ["Al", "6c", 0, 0, 0.2337]], "relaxed_in": "r²SCAN", "starting_structure": "a calculated one from the Alexandria database"}, "values": {"plasma_frequency_eV": 4.94, "rms_fermi_velocity_1e5_m_per_s": 6.17, "resistivity_times_mean_free_path_1e-16_ohm_m2": 13.5, "lowest_plasma_frequency_eV": 4.02, "highest_plasma_frequency_eV": 5.34, "resistivity_times_mean_free_path_along_best_axis_1e-16_ohm_m2": 11.7, "resistivity_times_mean_free_path_along_worst_axis_1e-16_ohm_m2": 19.8}, "ground_state": {"method": "r²SCAN", "program": "dft", "energy_above_hull_meV_per_atom": 42, "magnetic_order": "none"}, "notes_on_the_results": {"notes": ["The plasma frequency is 5.34 eV in the ab plane and 4.02 along c, with a root mean square of 4.94. On their own k-mesh, these sums have 0.43 states per eV and atom at the Fermi level.", "The resistivity times λ is 11.7 × 10⁻¹⁶ Ω m² in the ab plane and 19.8 along c, with a harmonic mean of 13.5."]}, "run_times": {"this_property": ["r²SCAN single point with band energies (8 atoms, 392 k-points, bands at 66 k-points): 15 s on 4 vCPUs (AMD EPYC).", "r²SCAN single point with band energies, 4 runs (8 atoms, 392 k-points): from 8 s (bands at 169 k-points) to 15 s (bands at 320 k-points) on 16 vCPUs, summing to 49 s.", "BoltzTraP2, band interpolation and Boltzmann transport, 3 runs (8 atoms, 5 bands): from 9 s (66 irreducible k-points) to 11 s (438 irreducible k-points) on 4 vCPUs (AMD EPYC), summing to 30 s.", "Together these used 16 vCPU-minutes."]}}